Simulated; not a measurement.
{"formula": "Cs2Zn3NpF12", "space_group": "R-3m", "property": "magnetic ground state among collinear orders", "method": {"name": "r²SCAN", "program": "dft", "known_error": "On compounds of Ce, Yb and the actinides in our tests, it told rightly whether a magnet has a net moment or is an antiferromagnet in 29 of 41, and gave moments to 30 of 43 that have no magnetic order."}, "notes": ["The moments are spins alone, and a site's is that within a sphere whose radius is about 0.4 of its atom's shortest bond.", "The values with spin–orbit coupling rest on a further run, with no atom moved and the spins started along c. All the others leave it out. A small change in an actinide's spin doesn't show that the coupling matters little.", "A partly filled 5f shell has several states in r²SCAN, and a calculation can end in one that is up to 0.1 eV per atom above the lowest, with another gap and another ranking of the magnetic orders.", "The moments on neptunium are the spins alone, without the orbital moment, which opposes the spin and is usually as large or larger. The real moments on neptunium, and their order, may be quite different, or they may vanish.", "r²SCAN puts the filled 5f levels of neptunium too high and the empty ones too low, so the real gap may be much wider than r²SCAN's, as it was by 1.5 to 2 eV in our tests of three dioxides."], "caution": "Some of these results are doubtful; see the notes after them.", "structure": {"cell": {"a": 7.475, "c": 19.408}, "sites": [["Cs", "6c", 0, 0, 0.4009], ["Zn", "9d", 0.5, 0, 0.5], ["Np", "3a", 0, 0, 0], ["F", "18h", 0.1298, 0.8702, 0.1731], ["F", "18h", 0.145, 0.855, 0.9433]], "relaxed_in": "r²SCAN", "starting_structure": "a calculated one from the Alexandria database"}, "values": {"magnetic_order": "ferromagnetic", "kind_of_order_is_decided_in_this_method": false, "net_moment_μB_per_formula_unit": 3.0, "magnetisation_T": 0.11, "site_moments_μB": {"Np": 2.58}, "with_spin_orbit": {"sizes_of_spin_moments_μB": {"Np": 2.45}, "net_spin_moment_μB_per_formula_unit": 2.87}, "without_it_on_the_same_k_points": {"sizes_of_spin_moments_μB": {"Np": 2.58}, "net_spin_moment_μB_per_formula_unit": 3.0}, "list_of_orders": [{"order": "parallel spins", "energy_meV_per_magnetic_atom": 0}, {"order": "spins opposed in 2/3 of the Np–Np pairs at 7.47 Å and 1/3 at 7.78 Å", "energy_meV_per_magnetic_atom": 0.1}, {"order": "spins opposed in none of the Np–Np pairs at 7.47 Å and all at 7.78 Å", "energy_meV_per_magnetic_atom": 0.1}, {"order": "spins opposed in 2/3 of the Np–Np pairs at 7.47 Å and 2/3 at 7.78 Å", "energy_meV_per_magnetic_atom": 0.1}]}, "ground_state": {"method": "r²SCAN", "program": "dft", "energy_above_hull_meV_per_atom": 38}, "notes_on_the_results": {"notes": ["By their coarse meshes of k-points, the list's energies can be several meV off.", "The magnetic order is undecided, since the lowest states are too close to rank with confidence. One of them has opposed spins and no net moment, and the values are for another. The spins lie 7.5 Å or more apart and hardly couple, so they would be paramagnetic at all but the lowest temperatures.", "This is the lowest state found from five collinear starts. The list's distances and energies, per Np, are from rougher runs with fewer k-points, on the structure relaxed from parallel spins. With the full k-points, and relaxed only where that promised a gain, the best other state lies within 0.1 meV per Np of it. The list leaves out the state without moments, which lies at +2293."]}}